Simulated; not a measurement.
{"formula": "C19H16FeOS", "space_group": "P1", "property": "Mössbauer parameters", "of": {"nucleus": "57Fe"}, "method": {"name": "r²SCAN+rVV10", "program": "dft", "known_error": "In our tests its isomer shifts missed 37 measured ones by 0.07 mm/s on average, and its splittings were typically a quarter off, but far more in FeSi, FeP and FeSe and where d orbitals are nearly degenerate."}, "notes": ["The parameters are for atoms at rest. Velocities are for the γ ray of 14.41 keV. The splitting has the sign of eQVzz, for the excited level's tabulated quadrupole moment Q of +160 mb (Stone, IAEA, INDC(NDS)-0833, 2021). A site's number counts its element's sites in the structure's order.", "The isomer shift is against α-iron, at room temperature, from the density at the nucleus by a straight line that is fitted to the measured shifts of 37 sites.", "The remaining notes are on the crystal's structure and ground state.", "In a crystal of molecules, the gap in r²SCAN+rVV10 was typically 35 to 45% narrower than by G₀W₀ in our tests."], "structure": {"cell": {"a": 7.379, "b": 9.562, "c": 11.251, "alpha": 96.63, "beta": 103.26, "gamma": 109.25}, "sites": [["Fe", "1a", -0.0061, -0.0018, -0.0028], ["Fe", "1a", 0.287, 0.5421, 0.5981], ["H", "1a", 0.0506, 0.6987, 0.6554], ["H", "1a", 0.0943, 0.3533, 0.3637], ["H", "1a", 0.1308, 0.2775, 0.1582], ["H", "1a", 0.1517, 0.2773, 0.6859], ["H", "1a", 0.1372, 0.6497, 0.3925], ["H", "1a", 0.1661, 0.7332, 0.075], ["H", "1a", 0.1821, 0.9724, 0.6544], ["H", "1a", 0.2068, 0.6147, 0.181], ["H", "1a", 0.3113, 0.2043, 0.9357], ["H", "1a", 0.3328, 0.936, 0.9781], ["H", "1a", 0.4014, 0.7903, 0.1912], ["H", "1a", 0.4133, 0.7672, 0.8154], ["H", "1a", 0.4366, 0.3378, 0.4945], ["H", "1a", 0.4777, 0.1524, 0.1467], ["H", "1a", 0.5043, 0.8143, 0.5451], ["H", "1a", 0.4919, 0.603, 0.2744], ["H", "1a", 0.5446, 0.0653, 0.7514], ["H", "1a", 0.6268, 0.4131, 0.7109], ["H", "1a", 0.6144, 0.8509, 0.0247], ["H", "1a", 0.6913, 0.6228, 0.61], ["H", "1a", 0.7197, 0.8506, 0.7644], ["H", "1a", 0.7608, 0.5098, 0.3441], ["H", "1a", 0.7231, 0.8498, 0.4057], ["H", "1a", 0.7825, 0.1486, 0.6262], ["H", "1a", 0.7386, 0.15, 0.0233], ["H", "1a", 0.9218, 0.4234, 0.1946], ["H", "1a", 0.8941, 0.7776, 0.4918], ["H", "1a", 0.8789, 0.9509, 0.558], ["H", "1a", 0.8836, 0.3958, 0.5742], ["H", "1a", 0.9233, 0.7952, 0.1604], ["H", "1a", 0.933, 0.1524, 0.8086], ["H", "1a", 0.9677, 0.7188, 0.8716], ["C", "1a", 0.0089, 0.8376, 0.8693], ["C", "1a", 0.0272, 0.4574, 0.6423], ["C", "1a", 0.033, 0.1603, 0.1427], ["C", "1a", 0.0948, 0.0438, 0.1875], ["C", "1a", 0.1154, 0.6179, 0.6846], ["C", "1a", 0.1675, 0.395, 0.7001], ["C", "1a", 0.1913, 0.0945, 0.9033], ["C", "1a", 0.2025, 0.9529, 0.9251], ["C", "1a", 0.2056, 0.0048, 0.4714], ["C", "1a", 0.2273, 0.4494, 0.4153], ["C", "1a", 0.2498, 0.6054, 0.4313], ["C", "1a", 0.2762, 0.6939, 0.1273], ["C", "1a", 0.2816, 0.0081, 0.5972], ["C", "1a", 0.2942, 0.0704, 0.2699], ["C", "1a", 0.3087, 0.6546, 0.7687], ["C", "1a", 0.3374, 0.0542, 0.3982], ["C", "1a", 0.3422, 0.5172, 0.7795], ["C", "1a", 0.4092, 0.4409, 0.486], ["C", "1a", 0.4454, 0.6931, 0.5123], ["C", "1a", 0.4663, 0.127, 0.2362], ["C", "1a", 0.4869, 0.5678, 0.0811], ["C", "1a", 0.4889, 0.0611, 0.6525], ["C", "1a", 0.5165, 0.4962, 0.8582], ["C", "1a", 0.5437, 0.5914, 0.5462], ["C", "1a", 0.5448, 0.103, 0.457], ["C", "1a", 0.557, 0.5654, 0.2062], ["C", "1a", 0.5699, 0.5137, 0.9924], ["C", "1a", 0.6225, 0.1079, 0.5836], ["C", "1a", 0.637, 0.44, 0.8086], ["C", "1a", 0.7124, 0.5131, 0.2462], ["C", "1a", 0.7295, 0.4653, 0.0377], ["C", "1a", 0.7613, 0.9347, 0.0727], ["C", "1a", 0.8022, 0.4643, 0.1636], ["C", "1a", 0.8269, 0.0928, 0.0724], ["C", "1a", 0.8699, 0.8803, 0.4715], ["C", "1a", 0.8776, 0.9075, 0.8119], ["C", "1a", 0.9259, 0.9045, 0.1429], ["C", "1a", 0.9903, 0.0663, 0.8336], ["O", "1a", 0.0091, 0.9585, 0.4111], ["O", "1a", 0.3424, 0.6219, 0.037], ["S", "1a", 0.6812, 0.1602, 0.3531], ["S", "1a", 0.816, 0.4074, 0.9173]], "relaxed_in": "r²SCAN+rVV10", "starting_structure": "a measured one from the Crystallography Open Database"}, "values": {"sites": {"Fe1": {"isomer_shift_mm_per_s": 0.4, "quadrupole_splitting_mm_per_s": 1.97, "Vzz_1e21_V_per_m2": 11.8, "asymmetry": 0.08, "Vzz_axis": "at 38° to its shortest bond (to C)"}, "Fe2": {"isomer_shift_mm_per_s": 0.4, "quadrupole_splitting_mm_per_s": 1.98, "Vzz_1e21_V_per_m2": 11.9, "asymmetry": 0.05, "Vzz_axis": "at 36° to its shortest bond (to C)"}}, "mean_isomer_shift_mm_per_s": 0.4}, "ground_state": {"method": "r²SCAN+rVV10", "program": "dft", "energy_above_hull_meV_per_atom": 226, "magnetic_order": "none"}, "notes_on_the_results": {"notes": ["By Löwdin's projections, Fe1's d orbitals hold 6.88 electrons, and dxy + dx²−y² − (dxz + dyz)/2 − dz² is +0.64, with z along the axis of Vzz; Fe2's d orbitals hold 6.89 electrons, and dxy + dx²−y² − (dxz + dyz)/2 − dz² is +0.64, with z along the axis of Vzz. These counts move charge from anions to cations, so they compare only between sites with like neighbours, and to about 0.03 electron. A positive imbalance makes Vzz more positive, but uneven p orbitals, which aren't counted, often outweigh it."]}, "run_times": {"this_property": ["r²SCAN+rVV10 single point with electric field gradients (76 atoms, 60 k-points): 85 s on 16 vCPUs (Intel Xeon).", "r²SCAN+rVV10 single point (76 atoms, 60 k-points): 3.1 min on 16 vCPUs (Intel Xeon).", "Together these used 72 vCPU-minutes."]}}